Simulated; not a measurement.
{"property": "adsorption energy", "adsorbate": "O2", "adsorbate_name": "oxygen", "adsorbate_formula": "O2", "surface": "bare β-Mo₂N(001)", "series": ["Adsorption of oxidants on bare β-Mo₂N(001), changing the oxidant", "Adsorption of O2 on the bare (100) faces of cubic nitrides and carbides, changing the compound"], "definition": "The energy of the slab with one adsorbate, less those of the relaxed clean slab and the free adsorbate, so that a negative one means binding. It has no zero-point, thermal or spin–orbit term.", "method": "Plane-wave PAW DFT, with a dipole correction and Gaussian smearing of 0.2 eV, extrapolated to none. r²SCAN+rVV10 relaxed the slabs at a cutoff of 570 eV with a shifted 2×2 mesh, and their energies are single points with a Γ-centred 3×3 mesh. rev-vdW-DF2, vdW-DF2 and RPBE each relaxed the lowest structure and its references again, with no search of its own (so a looser form may be lower in it) and with the slab scaled to its own lattice, at 510 eV (570 for vdW-DF2). The free adsorbate is in a box, at Γ with 0.01 eV of smearing. The DFT code's cutoffs are the middle of a smooth edge, and its single points have its search for lower electronic states. Its runs with the adsorbate are spin-polarised, with a free moment.", "slab": "The slab was cut from the bulk crystal, with 4 atomic layers. The lowest 2 are held at the bulk's places. The best arrangements from annealing with the learned potential PET-MAD-S were at most 0.01 eV lower in DFT. Its cell has 64 Mo and 32 N, and one adsorbate on one side, which is 0.69 per nm².", "search": "The learned potential PET-MAD with D3 and another learned potential proposed poses from 208 starts and 24 further moves. DFT took a few steps in 13 trials, and went on to relax 6. The search was for the whole molecule, and didn't look for its reactions, whose products may lie much lower. Starts were put in contact, so a barrier may lie between the gas and a structure here.", "known_errors": "Against 5 measured energies of small molecules on RuO₂, IrO₂ and TiN, r²SCAN+rVV10 failed our check. It missed them by 0.47 eV on average (41% of their mean), mostly binding too strongly. The other methods' errors in the energies were 31% in rev-vdW-DF2, 17% in vdW-DF2 and 36% in RPBE. Against the RPA on its own structures, on Cu, Ru, Mo and TiN, r²SCAN+rVV10 bound molecules more strongly by 0.42 eV on average (44%, in 38 cases), and atoms and radicals by 0.45 eV (12%, in 17). rev-vdW-DF2 did so by 21% and 13%. In 70 random cases, two searches that were at least as thorough as this one differed by over 0.05 eV in five (by up to 1.2 eV, or about 50%), and in a sixth only one of them found a minimum with the molecule whole. So a lower structure is missed in a few per cent or more. In 25 cases, 1.3 to 2 times the area moved the energy by 0.02 eV on average (1%), and 0.19 at most. On ten metallic faces two more held layers moved CO's and O's energies by 0.06 eV on average (2%), and by 0.13 at most.", "notes": ["Relaxed again without the adsorbate, the slab ended magnetic, and 0.07 eV below its first state in r²SCAN+rVV10, and the energies count from that lower one.", "The energies here count from a higher, metastable form."], "adsorption_energy_eV": {"r²SCAN+rVV10": -2.95, "rev-vdW-DF2": null, "vdW-DF2": null, "RPBE": -2.21}, "why_null": {"rev-vdW-DF2": "It didn't keep this form in that functional. It is split into 2 × O (bonded to the surface's Mo). Within the adsorbate 1 O–O bond opened.", "vdW-DF2": "It didn't keep this form in that functional. It is split into 2 × O (bonded to the surface's Mo). Within the adsorbate 1 O–O bond opened. Within the slab 2 Mo–N bonds opened."}, "agreement": "The 2 functionals agree on the sign. They span 0.74 eV, or 25% of r²SCAN+rVV10's value.", "lower_product_from_another_start": {"about": "So in r²SCAN+rVV10 the whole adsorbate is at best metastable. The barrier to this wasn't calculated and may be high, and other products may lie lower.", "binding": "It is split into 2 × O (bonded to the surface's Mo). Within the adsorbate 1 O–O bond opened.", "energy_from_the_same_zero_eV": {"r²SCAN+rVV10": -6.72, "rev-vdW-DF2": -6.53, "vdW-DF2": -6.61, "RPBE": -5.58}}, "log10_of_the_desorption_rate_per_s": {"about": "Only an estimate, which takes the binding energy for the barrier. Its prefactor of 1e15 per second is assumed, and could be off by two or three powers of ten. Each 0.1 eV of error in the energy is about another, and r²SCAN+rVV10 mostly binds too strongly, so the true rate is probably higher, and may lie outside the range. A reaction may come first.", "150 °C": {"r²SCAN+rVV10": -20, "range_over_the_functionals": [-20, -11]}, "300 °C": {"r²SCAN+rVV10": -11, "range_over_the_functionals": [-11, -4]}}, "in_r²SCAN+rVV10": {"geometry": {"about": "A bond here is a distance within 0.4 Å of the sum of two covalent radii, or 0.3 Å with H.", "binding": "1 of its O is bonded to 1 Mo of the surface; 1 of its O is bonded to 2 Mo of the surface.", "bonds_to_the_surface": {"adsorbate O to surface Mo (which had 3 N among its neighbours)": {"ang": [1.97, 2.1], "bond_index_ICOBI": [0.69, 0.42]}, "adsorbate O to surface Mo (which had 2 N among its neighbours)": {"ang": [2.19], "bond_index_ICOBI": [0.38]}}, "height_of_its_lowest_O_over_the_outermost_Mo_and_N_ang": 1.39, "its_most_changed_bonds_free_and_adsorbed_ang": {"O–O": [[1.205, 1.476]]}, "largest_move_in_the_slab_but_for_H_ang": {"N": 0.31}, "shortest_distance_to_its_periodic_images_ang": 10.94}, "parts_of_the_energy_eV": {"straining_the_slab": 0.55, "straining_the_adsorbate": 1.61, "joining_the_two_in_those_shapes": -5.11}, "rVV10's_term_within_the_whole_eV": -0.17, "bader_charges_e": {"net_on_the_adsorbate's_atoms": -1.13, "at_its_closest_bonds_before_and_after": {"surface Mo (which had 3 N among its neighbours)": [0.94, 1.38], "adsorbate O": [0.0, -0.51], "surface Mo (which had 2 N among its neighbours)": [0.62, 0.89]}}, "dipole_of_the_free_adsorbate_debye": 0.0, "work_function_clean_and_covered_eV": [3.79, 4.11], "d_band_centre_of_the_clean_site_from_the_fermi_level_eV": {"Mo": -0.35}, "moments_muB": {"free_adsorbate": 2.0, "clean_slab": -2.86, "slab_with_the_adsorbate": 2.84, "of_which_on_the_adsorbate_by_hirshfeld": 0.0, "largest_on_an_atom_of_the_slab": {"Mo": 0.54}}, "vibrations": {"about": "Harmonic and unscaled. The slab is fixed but for atoms bonded to the adsorbate (unless 6.5 or more times as heavy as their partner), so some modes are partly the slab's. The zero-point change is with all of it fixed. The adsorbed list has only modes with over 12% of their kinetic energy on the adsorbate. Modes against the surface are rough, and those under 100 cm⁻¹ aren't listed.", "free_per_cm": [1627], "adsorbed_per_cm": [743, 462, 448, 293, 227, 220, 195, 185, 142, 107], "change_of_zero_point_energy_on_adsorption_eV": 0.04}, "other_relaxed_structures": [{"binding": "1 of its O is bonded to 1 Mo of the surface; 1 of its O is bonded to 3 Mo of the surface.", "closest_bonds": ["adsorbate O to surface Mo (which had 2 N among its neighbours), 1.97 Å", "adsorbate O to surface Mo (which had 2 N among its neighbours), 2.13 Å"], "moment_muB": 0.21, "energy_from_the_same_zero_eV": -2.81}], "structure": {"about": "In Å, from the slab's nearest atom, with z along the outward normal.", "cell_ang": [[12.014, 0.0, 0.0], [0.0, 12.014, 0.0], [0.0, 0.0, 23.0]], "adsorbate": ["O 0.41 0.38 1.89", "O 1.52 -0.44 1.38"], "nearest_atoms_of_the_slab": ["Mo 0.00 0.00 0.00", "Mo 2.90 0.20 -0.21", "N 1.50 1.79 -0.15", "N -1.57 -1.35 0.19", "Mo 3.00 -2.79 -0.16", "Mo -0.01 -2.83 -0.27", "N 4.50 -1.30 0.16", "Mo 1.49 -1.28 -1.92", "Mo 0.00 3.21 -0.28", "N 0.00 0.23 -2.10"]}}, "as_the_other_functionals_relaxed_it": {"RPBE": {"lattice_longer_by_percent": 1.0, "bond_from_its_O_to_Mo_ang": 1.99}}, "orbital_levels_from_the_vacuum_eV": {"about": "An empty level within 1.2 eV of the vacuum is left out.", "r²SCAN+rVV10": {"free_adsorbate": {"highest_filled": -7.38, "lowest_empty": -3.94}}}, "runs_below": "They are those on the slab with its adsorbate, and any that ran out of memory. The references' had like inputs, and are left out with their warnings. The first steps were stopped after six on purpose, which the DFT code can call a failure.", "run_times": ["relaxations with a learned potential, and not DFT (98 atoms): 21 s on one shared H100.", "search for poses with the learned potential PET-MAD-S 1.6.0 and D3 (98 atoms): 450 s on 16 vCPUs (AMD EPYC).", "run in the DFT code that needed more memory, 12 runs: 99 to 546 s each on 8 vCPUs (AMD EPYC, Intel Xeon).", "r²SCAN+rVV10 first steps from several poses in the DFT code, 4 runs (98 atoms): 1,783 to 3,781 s each on 16 vCPUs (Intel Xeon).", "r²SCAN+rVV10 relaxation, 6 runs (98 atoms): 556 to 1,308 s each on 16 vCPUs (AMD EPYC, Intel Xeon).", "r²SCAN+rVV10 forces at displaced structures, for vibrations, in the DFT code (98 atoms): 4,296 s on 16 vCPUs (AMD EPYC).", "r²SCAN+rVV10 single point, 3 runs (98 atoms): 657 to 1,563 s each on 32 vCPUs (AMD EPYC, Intel Xeon).", "rev-vdW-DF2 relaxation, 2 runs (98 atoms): 837 to 1,510 s each on 8 vCPUs (Intel Xeon).", "rev-vdW-DF2 single point, 2 runs (98 atoms): 43 to 185 s each on 16 vCPUs (AMD EPYC, Intel Xeon).", "vdW-DF2 relaxation, 2 runs (98 atoms): 237 to 612 s each on 16 vCPUs (AMD EPYC).", "vdW-DF2 single point, 2 runs (98 atoms): 90 to 180 s each on 16 vCPUs (Intel Xeon).", "RPBE relaxation, 2 runs (98 atoms): 197 to 238 s each on 16 vCPUs (AMD EPYC, Intel Xeon).", "RPBE single point, 2 runs (98 atoms): 43 to 217 s each on 16 vCPUs (AMD EPYC, Intel Xeon)."]}